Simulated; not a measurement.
{"material": "amorphous Ge₂₁Sn₁₂Se₆₇", "nominal_atomic_percent": {"Ge": 21.0, "Se": 67.0, "Sn": 12.0}, "how_its_cells_were_made": "A learned potential (a NEP) cooled 6 melts of about 100 atoms (starting temperature 1200 K) at 0.7 K/ps, under 0.3 GPa, and another, PET-MAD, annealed them. VASP, in r²SCAN+rVV10 without spin, then relaxed each glass's atoms and volume at 0 K. The melts were cooled under a load, which was chosen to bring six trial glasses near their measured densities. So fast a quench leaves more disorder than a real glass has, and the composition may really crystallise or unmix.", "cell": "Number 1 of 6. One cell's values scatter about the glass's.", "atoms_in_the_cell": {"Ge": 21, "Se": 67, "Sn": 12}, "structure": {"method": "A learned potential's quench, last relaxed in r²SCAN+rVV10 by our DFT code.", "cubic_cell_side_angstrom": 14.513, "positions_angstrom": {"Ge": [[3.0, 12.97, 14.5], [0.13, 2.67, 8.48], [7.4, 2.61, 13.64], [0.47, 10.91, 9.57], [0.73, 7.29, 10.69], [0.09, 8.89, 3.76], [10.07, 8.57, 13.46], [11.5, 6.97, 4.16], [2.42, 1.99, 5.2], [12.3, 12.71, 10.99], [5.6, 6.53, 8.02], [8.68, 6.76, 8.24], [13.09, 6.42, 12.77], [6.3, 1.28, 4.9], [0.72, 3.29, 2.22], [4.24, 13.11, 11.71], [0.38, 1.06, 0.13], [3.47, 7.65, 2.81], [10.15, 0.98, 12.39], [9.28, 9.69, 6.24], [2.79, 4.68, 9.26]], "Se": [[3.85, 8.05, 7.55], [10.49, 11.38, 10.44], [9.55, 4.29, 5.02], [5.69, 0.84, 8.26], [6.99, 7.06, 9.88], [13.84, 5.31, 10.74], [8.27, 11.72, 2.3], [10.43, 11.78, 6.17], [13.05, 14.06, 9.17], [5.89, 2.92, 0.89], [1.04, 3.77, 4.51], [3.44, 11.23, 12.91], [3.95, 0.31, 13.34], [0.24, 8.1, 12.88], [0.47, 13.52, 5.73], [3.06, 11.05, 5.58], [10.95, 6.99, 11.96], [6.52, 12.73, 11.16], [1.79, 7.44, 4.51], [9.57, 0.87, 10.1], [0.8, 10.71, 2.44], [9.24, 7.82, 1.04], [13.43, 1.8, 1.88], [4.56, 12.31, 1.65], [8.44, 0.5, 13.96], [8.15, 9.36, 12.32], [0.03, 8.65, 8.87], [0.39, 5.53, 1.43], [5.89, 13.52, 5.33], [5.59, 8.52, 3.5], [13.53, 12.1, 7.98], [7.25, 6.5, 6.34], [0.93, 5.0, 7.84], [9.38, 8.2, 4.37], [13.33, 9.86, 5.52], [1.7, 14.47, 3.85], [2.9, 8.55, 0.75], [11.8, 13.89, 13.03], [4.46, 2.59, 4.18], [2.37, 2.2, 0.87], [14.33, 11.63, 11.7], [9.93, 4.84, 8.89], [2.61, 2.78, 10.6], [2.14, 1.41, 7.4], [14.26, 1.68, 12.49], [9.04, 4.31, 13.26], [3.01, 6.64, 10.69], [12.0, 12.97, 2.56], [12.75, 2.35, 6.81], [6.22, 6.49, 13.88], [7.23, 2.09, 6.95], [11.08, 3.06, 13.06], [12.9, 5.09, 0.24], [2.81, 11.21, 9.21], [12.77, 6.51, 6.08], [3.91, 5.36, 2.38], [10.19, 8.59, 8.12], [9.69, 0.9, 4.48], [10.81, 4.92, 3.16], [6.01, 2.55, 11.72], [7.87, 1.59, 3.14], [11.52, 10.34, 14.0], [0.67, 13.21, 0.43], [2.95, 13.49, 9.74], [4.77, 4.34, 8.05], [7.13, 10.64, 6.71], [12.87, 7.89, 2.44]], "Sn": [[5.07, 9.45, 5.81], [11.39, 4.44, 6.81], [9.74, 12.92, 3.93], [9.43, 11.86, 12.88], [13.75, 11.95, 4.08], [1.25, 3.92, 12.57], [3.84, 12.87, 4.0], [7.04, 0.63, 10.41], [3.49, 6.07, 14.23], [6.68, 5.34, 1.8], [10.59, 10.1, 2.18], [6.81, 9.0, 0.22]]}}, "density": {"method": "The volume that VASP's r²SCAN+rVV10 gave after the learned potential's quench.", "known_error": "It was about 4% under the measured density in 32 chalcogenide glasses and films.", "g_per_cm3": 4.48}, "thermal_conductivity": {"method": "Calculated by the harmonic theory of Allen and Feldman, in r²SCAN+rVV10 without spin, by our plane-wave PAW DFT code. That relaxed the cell's atoms again at its volume, to 0.003 eV/Å, and found its force constants by perturbation theory, at 300 eV and Γ. They were interpolated to 4×4×4 wavevectors, with the long-ranged forces of the Born charges. A mode's diffusivity sums its couplings to the others by the heat flux, and we gave that sum's delta function a Gaussian's standard deviation of 0.39 meV, which is four spacings of the lower half of the modes. The modes have Bose–Einstein statistics, and the structure is frozen at every temperature. Anharmonicity, the long free paths of sound waves, any electrons' heat and a film's interfaces are left out.", "known_error": "It usually reads low, and it failed its check on changes. For about 35 chalcogenide glasses and films at room temperature, it gave a median of about 0.75 of the measured value, and 0.6 to 1.15 for eight in ten. Most bulk selenides read about 0.7, as did Ge₂Sb₂Te₅, the best-measured film, while one laboratory's films and two Te-rich glasses mostly read high. It followed the changes among bulk Ge–Ga–Se glasses, but among like tellurides it did worse than assuming none. Other temperatures are unchecked, and many such glasses soften or crystallise below 600 K.", "at_300_k_w_per_m_k": 0.141, "along_x_y_and_z_at_300_k_w_per_m_k": [0.151, 0.15, 0.122], "by_temperature_w_per_m_k": {"100 K": 0.127, "150 K": 0.135, "200 K": 0.138, "250 K": 0.14, "300 K": 0.141, "400 K": 0.142, "500 K": 0.143, "600 K": 0.143}}, "dielectric_response": {"method": "Perturbation theory in r²SCAN+rVV10 by our DFT code, on one shifted k-point, with the ions' part from the harmonic modes at Γ. One soft mode can dominate that part in a cell.", "known_error": "These weren't checked against measurements, and defect levels in a quenched cell's gap can inflate them. In 99 chalcogenide cells the electronic constant was a median 6% above that of a method in VASP, and the static one 9%.", "electronic_dielectric_constant": 7.05, "static_dielectric_constant": 10.6, "mean_born_charges_e": {"Ge": 2.43, "Se": -1.25, "Sn": 2.71}}, "run_times": ["r²SCAN+rVV10 relaxation, perturbation theory with a field and Allen–Feldman sums in our DFT code (100 atoms): 1,131 s on 16 vCPUs (AMD EPYC)."]}